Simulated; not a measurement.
{"formula": "LiCd2CrF8", "space_group": "Cmmm", "property": "orbital make-up of the electronic states", "method": {"name": "r²SCAN+U (U = 1 eV on Cr), with Löwdin's projections of the states", "program": "our DFT code", "known_error": "In our tests on eleven compounds of Cr to Ni, VASP's U, which acts on other orbitals than our DFT code's, gave the d states 1 to 9 points more of the valence edge, in one made the lowest empty state another band's, and moved the d states' centre up by up to 0.4 eV and the anion's p down by up to 0.6 in the five where those were compared, while another choice of orbitals often changes a share by 10 to 60% of itself."}, "notes": ["Our DFT code projects the states on free atoms' orbitals, made orthogonal by Löwdin's method, and our own script averages over energy, so counts and shares are approximate.", "A shell's centre is the mean energy of the middle 80% of its filled states, over all its element's atoms, and its marks are the means around their 10% and 90% points. Its count includes its share of the bonds, so a formally empty shell has one too.", "What a shell has below the lowest energy that is counted, as in the 2s bands of N, O and F, is left out, so its count can be short.", "In our tests against measurement (in arXiv:1505.05245 and arXiv:2007.11150), r²SCAN put the d states of Zn and Cd 1.6 to 3.2 eV too high.", "Energies are from the valence-band top, and states are counted down to −12 eV, or −17 for Cd 4d. A shell may have gaps between its marks, so its centre is a mean and needn't be a level. Weight in a distant band can pull a mark far out, and the centre too.", "The U lowers the filled states of the shell that it acts on and raises the empty ones, so these figures depend on its size.", "The shares of the highest filled and the lowest empty state are means over any states that are degenerate with them. Those within 0.3 eV can differ, since a flatter band nearby can outweigh that state.", "The rest of the states lies in shells that aren't named, such as most elements' outer s, or in no orbital, as between the atoms. Most metals' empty p shells aren't projected on, so their neighbours' counts and shares take in part of that weight.", "The remaining notes are on the crystal's structure and ground state.", "In our tests on five chlorides and bromides, the gap in r²SCAN with a U was up to 1.5 eV too narrow. We have tested no fluoride, whose gap may be several eV too narrow.", "r²SCAN+U can choose the wrong magnetic order, or give one to a crystal that really has none."], "caution": "The crystal's structure or ground state is in some doubt; see the notes after the results.", "values": {"filled_shells": {"Cd 4d": {"electrons_per_atom": 9.9, "centre_eV": -6.1, "lower_mark_eV": -6.9, "upper_mark_eV": -3.3}, "Cr 3d": {"electrons_per_atom": 3.8, "centre_eV": -1.9, "lower_mark_eV": -5.0, "upper_mark_eV": -0.1}, "F 2p": {"electrons_per_atom": 5.7, "centre_eV": -3.33, "lower_mark_eV": -5.6, "upper_mark_eV": -2.0}}, "shares_within_0.3_eV_of_the_valence_band_top_percent": {"Cr 3d": 68, "F 2p": 28, "Cd 4d": 1, "the rest": 4}, "shares_within_0.3_eV_of_the_conduction_band_bottom_percent": {"Cr 3d": 65, "F 2p": 12, "the rest": 22}, "shares_of_the_highest_filled_state_percent": {"Cr 3d": 64, "F 2p": 32, "Cd 4d": 1, "the rest": 3}, "shares_of_the_lowest_empty_state_percent": {"Cr 3d": 67, "F 2p": 10, "the rest": 23}, "other_spins_edge_below_the_valence_band_top_eV": 1.58, "other_spins_edge_above_the_conduction_band_bottom_eV": 0.23, "top_and_bottom_have_opposite_spins": false}, "structure": {"cell": {"a": 6.697, "b": 6.961, "c": 6.739}, "sites": [["Li", "2a", 0, 0, 0], ["Cd", "4l", 0, 0.5, 0.2426], ["Cr", "2d", 0, 0, 0.5], ["F", "4g", 0.2822, 0, 0], ["F", "4h", 0.2861, 0, 0.5], ["F", "8n", 0, 0.1824, 0.2866]], "relaxed_in": "r²SCAN+U (U = 1 eV on Cr)", "starting_structure": "a calculated one from the Alexandria database"}, "ground_state": {"method": "r²SCAN+U", "program": "our DFT code", "energy_above_hull_meV_per_atom": 48, "magnetic_order": "ferromagnetic", "kind_of_order_is_decided_in_this_method": false}, "notes_on_the_results": {"notes": ["The remaining notes are on the crystal's structure and ground state.", "The magnetic order is undecided, since the lowest states are too close to rank with confidence.", "The gap depends on the order: in r²SCAN+U and on the same k-points, another state, with opposed spins and no net moment, has a gap that is 0.07 eV wider."]}, "run_times": {"this_property": ["Our DFT code, r²SCAN+U single point with density of states (12 atoms, 100 k-points, 1,296-point k-mesh for the density of states, spin-polarised): 32 s on 16 vCPUs (Intel Xeon)."]}}